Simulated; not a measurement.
{"formula": "AgMg2InSe4", "space_group": "Cm", "property": "self-trapping of a carrier as a small polaron", "of": {"carrier": "hole"}, "method": {"name": "r²SCAN+rVV10 supercell at one k-point, searched from several distortions in PBEsol, with the carrier's self-interaction avoided by taking its energy from an orbital of the distorted, neutral cell and its forces from a run with a twentieth of it", "program": "VASP 6.6.1, with our DFT code for the permittivities", "known_error": "In 34 cases in oxides and halides, of which only three were free holes, it agreed with measurement on whether a carrier traps itself."}, "notes": ["A starting distortion around a single atom was calculated for Se and Ag, and for no other element. A lower state may have been missed, since the starting structures covered three of the four sites of Se.", "Only a few of the crystal's bonds and sites were distorted, so a trap elsewhere isn't ruled out.", "The remaining notes are on the crystal's structure and ground state.", "r²SCAN+rVV10 puts Cu's and Ag's filled d levels too high, so such a compound's gap is typically 0.6 to 1.1 eV too narrow, and can close."], "structure": {"cell": {"a": 15.444, "b": 4.238, "c": 7.34, "beta": 117.11}, "sites": [["Ag", "2a", 0, 0, 0], ["Mg", "2a", 0.2277, 0, 0.5757], ["Mg", "2a", 0.7388, 0, 0.0929], ["In", "2a", 0.4761, 0, 0.52], ["Se", "2a", 0.1876, 0, 0.2022], ["Se", "2a", 0.413, 0, 0.7843], ["Se", "2a", 0.6687, 0, 0.6945], ["Se", "2a", 0.9296, 0, 0.2799]], "relaxed_in": "r²SCAN+rVV10", "starting_structure": "a calculated one, made by putting other elements into a structure from the Materials Project or the Crystallography Open Database and relaxing it with the learned potential PET-OMat"}, "values": {"trapping_energy_eV": 0.0}, "ground_state": {"method": "r²SCAN+rVV10", "program": "our DFT code", "energy_above_hull_meV_per_atom": 36, "magnetic_order": "none"}, "notes_on_the_results": {"notes": ["The supercell has 48 atoms, and its images lie 10.1 Å apart. In that cell, at one mean-value k-point, away from Γ, VASP relaxed six starting distortions with PBEsol, in which none bound the hole, and then the likeliest of them with r²SCAN+rVV10. In r²SCAN+rVV10, at that k-point, the undistorted cell's highest filled orbital is 56% on Se and 43% on Ag, counting only what lies within spheres about the atoms.", "No self-trapped hole was found. From the likeliest starting structure it spread too far to count as localised in both functionals, even when the forces that it exerts on the atoms were artificially increased. So the trapping energy is given as 0. A large polaron, wider than the cell, isn't ruled out."]}, "run_times": {"this_property": ["Our DFT code, r²SCAN single point, 2 runs (8 atoms): 10 s (48 k-points) and 22 s (200 k-points) on 4 vCPUs (AMD EPYC).", "Our DFT code, r²SCAN single point with band energies (8 atoms, 120 k-points, bands at 146 k-points): 12 s on 16 vCPUs (AMD EPYC).", "Our DFT code, r²SCAN single point with band energies (8 atoms, 120 k-points, bands at 21 k-points): 20 s on 4 vCPUs (AMD EPYC).", "Our DFT code, r²SCAN DFPT Γ-point phonons, permittivity and Born charges with their ground state (8 atoms, 200 k-points, further k-points of its own for the field's response): 2.0 min on 16 vCPUs (AMD EPYC).", "pydefect, finite-size charge corrections, 2 runs: 2 s each on 4 vCPUs (AMD EPYC)."]}}